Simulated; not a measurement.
{"formula": "MgMoRu2", "space_group": "P4/mmm", "property": "plasma frequency and Fermi velocity", "method": {"name": "r²SCAN", "program": "The DFT code and BoltzTraP2 26.3.1", "known_error": "In our tests on 28 metals, its plasma frequencies missed the measured ones by 13% in the median and were mostly too high, most of all in the magnets Fe and FeSn, at 1.7 and 2.6 times the measured."}, "notes": ["BoltzTraP2 interpolated the bands from 752 irreducible k-points. The sums over the Fermi surface are at 300 K, without spin–orbit coupling. The plasma frequency is Drude's, unscreened. All electrons are taken to have one mean free path λ, which isn't calculated. Correlations that make electrons heavier are left out."], "values": {"plasma_frequency_eV": 4.39, "rms_fermi_velocity_1e5_m_per_s": 4.59, "resistivity_times_mean_free_path_1e-16_ohm_m2": 13.8, "lowest_plasma_frequency_eV": 2.83, "highest_plasma_frequency_eV": 4.99, "resistivity_times_mean_free_path_along_best_axis_1e-16_ohm_m2": 10.7, "resistivity_times_mean_free_path_along_worst_axis_1e-16_ohm_m2": 33.8}, "structure": {"cell": {"a": 3.074, "c": 6.27}, "sites": [["Mg", "1a", 0, 0, 0], ["Mo", "1b", 0, 0, 0.5], ["Ru", "2h", 0.5, 0.5, 0.2644]], "relaxed_in": "r²SCAN", "starting_structure": "a calculated one from the Alexandria database"}, "ground_state": {"method": "r²SCAN", "program": "dft", "energy_above_hull_meV_per_atom": 32, "magnetic_order": "none"}, "notes_on_the_results": {"notes": ["The plasma frequency is 4.99 eV in the ab plane and 2.83 along c, with a root mean square of 4.39. On their own k-mesh, these sums have 0.52 states per eV and atom at the Fermi level.", "The resistivity times λ is 10.7 × 10⁻¹⁶ Ω m² in the ab plane and 33.8 along c, with a harmonic mean of 13.8.", "The remaining notes are on the crystal's structure and ground state.", "The crystal lies 32 meV per atom above another structure of this formula, one built by analogy with a form of MgWRu₂, in space group Fm-3m."]}, "run_times": {"this_property": ["r²SCAN single point with band energies, 5 runs (4 atoms, 810 k-points): from 7 s (bands at 126 k-points) to 11 s (bands at 752 k-points) on 4 vCPUs (AMD EPYC), summing to 41 s.", "BoltzTraP2, band interpolation and Boltzmann transport, 3 runs (4 atoms, 6 bands): from 8 s (126 irreducible k-points) to 15 s (312 irreducible k-points) on 4 vCPUs (AMD EPYC), summing to 37 s.", "Together these used 5.2 vCPU-minutes."]}}